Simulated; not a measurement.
{"formula": "Fe5Ni2Pt", "space_group": "I4/mmm", "property": "magnetic moments under pressure", "method": {"name": "r²SCAN, from cells of slightly less and more volume with the shape and atoms relaxed, at 0 K", "program": "dft", "known_error": "In our tests of r²SCAN on three strongly magnetic metals, the net moment's fall with pressure was within 12% of the measured one in two of them, but three times too small in YFe₂, and in 29 crystals whose d ln m/d ln V was 1 or more, another meta-GGA found no magnetic order in half, and typically differed by a factor of two in the rest."}, "notes": ["The values leave out spin–orbit coupling.", "The remaining notes are on the crystal's structure and ground state.", "r²SCAN puts the magnetic metals Cr, Fe and Co too low in energy beside many of their compounds, so one that has been made can seem unstable, most of all where that element is among its competing phases.", "r²SCAN can give a metal moments that are too large, or that the real one lacks, and can choose the wrong order."], "values": {"log_moment_slope_with_log_volume": 0.49, "hydrostatic_bulk_modulus_GPa": 189}, "structure": {"cell": {"a": 3.597, "c": 15.031}, "sites": [["Fe", "2a", 0, 0, 0], ["Fe", "8g", 0, 0.5, 0.1344], ["Ni", "4e", 0, 0, 0.2505], ["Pt", "2b", 0, 0, 0.5]], "relaxed_in": "r²SCAN", "starting_structure": "a calculated one from the Alexandria database"}, "ground_state": {"method": "r²SCAN", "program": "dft", "energy_above_hull_meV_per_atom": 29, "magnetic_order": "ferromagnetic"}, "notes_on_the_results": {"notes": ["With 2% less and more volume (steps of 0.02 in ln V), and the shape and atoms relaxed, in the same magnetic order, the pressure changes by +3.98 and −3.58 GPa, which is a bulk modulus of 189 GPa. Each 1% of volume changes a by 0.33% and c by 0.35%.", "The integral of the spin density's size, which is 2.30 μB per atom, changes by −0.97% when squeezed and by +1.00% when stretched, so d ln m/d ln V is 0.49. The net moment changes by −0.136 and +0.148 μB per formula unit."]}, "run_times": {"this_property": ["r²SCAN relaxation in a fixed cell, 7 runs (8 atoms, 1,125 k-points, spin-polarised): from 13 s (1 step) to 22 s (3 steps) on 16 vCPUs (AMD EPYC), summing to 2.0 min."]}}